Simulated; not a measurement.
{"step": "HCOOH* → HCOO* + H*", "covered_by": "Me-amd*, 5 in the cell, or 3.1 a nm²", "abbreviations": {"Me-amd": "N,N'-dimethylacetamidinate, C4H9N2"}, "face": "Ru(0001)", "about": "Part of a network of reactions for the thermal atomic layer deposition of Ru on itself. The slab was cut from the crystal at rev-vdW-DF2's lattice (a = 2.711, c = 4.276 Å), and is 6.4 Å thick, with its lowest 50% of atoms held. In rev-vdW-DF2's tests of this slab with Cl, CO and an adatom, a finer k-mesh than the energies' moved an energy of adsorption by up to 0.01 eV (0.5%), a wider cell (where the site was the same) by 0.01 eV (0.6%), and more held layers by 0.07 eV (3.3%), where the percentages are of those energies' mean size.", "method": "Plane-wave PAW DFT in our DFT code. rev-vdW-DF2 made the structures and vibrations, from starts that learned potentials proposed, and r²SCAN+rVV10, optB88-vdW and RPBE are single points on those structures. optB88-vdW is close kin to rev-vdW-DF2, so their agreement shows little. RPBE has no dispersion, so it binds large fragments too weakly, to the slab and to each other. A star marks what is adsorbed. Energies are electronic, with no zero-point energy unless they say so. PET-MAD ran with D3 dispersion. The slab is Ru100, with its lowest 50 atoms held, in a cell of 1.59 nm² by 25 Å, with a dipole correction. Its k-mesh is 2×2 shifted for structures and 3×3 shifted for energies, which are extrapolated from a Gaussian smearing of 0.2 eV. Each energy had a search for lower electronic states. rev-vdW-DF2's also tested for a magnet, and the other methods have spin only where it found one. In a bond or a structure the slab's atoms are marked (s) and the layer's (l), and z is from the slab's highest atom under the layer alone. Atoms count as bonded within 1.22 times the sum of their covalent radii plus 0.1 Å, and hollows of different stacking aren't told apart. Wavenumbers are with the slab held still, so by the reduced mass the stretch of a bond to one of its atoms is too low, by up to about half where that atom is much the lighter. The layer is held still too, so the stretch of a heavy atom's bond to one of its light atoms can be several times too low. The layer's copies are spectators, and whatever the equation names is added to them. Every structure has that same count, which stay whole on the slab but are arranged anew, and its energy is taken against the layer alone, as its own search arranged it, which needn't be the lowest way. What is added can squeeze the spectators into the rest of a small cell, which can cost more than on a wide face at this coverage. Only a metal atom that is added, bare or in a complex, may bond to spectators, and not if one of its ligands is their like. Any other bond to one counts as another species, and so as another step. Whether such a layer would form, or last at a process's temperature, isn't tested here. Each reactant and product is at its lowest found, in a cell of its own with the whole layer.", "the_layer_alone_in_rev-vdW-DF2": {"copies_by_their_bonds": {"N to 1 Ru (×2)": 3, "N to 1 Ru; N to 2 Ru": 2}}, "search": "The learned potential PET-MAD began 18 scans and 40 guesses with the bonds half made, tried tops in 64 further arrangements of the spectators, and refined the lowest. DFT tried 3 of its lowest paths, and a lower one may exist. Moves between sites, of the spectators too, are taken to be faster than the step.", "known_errors": ["Against 15 barriers of small molecules on Ru, Rh, Ir and NiAl, derived from measurements (three are those of functionals that match molecular beams, one of them RPBE), the mean absolute error was 0.41 eV (46% of the mean size) in rev-vdW-DF2, 0.50 (55%) in r²SCAN+rVV10, 0.35 (39%) in optB88-vdW and 0.16 (18%) in RPBE. On average rev-vdW-DF2 put the 7 from the gas 0.56 eV (77%) too low, the 5 splittings on the surface 0.29 eV (31%) too low and the 3 recombinations 0.28 eV (22%) too high. In rev-vdW-DF2, 29 differences between them of over 0.2 eV (0.87 on average) were 58% off, and 86% had the right sign. So rev-vdW-DF2 missed our pass mark (0.2 eV and 25%, with differences under 50% off and 85% right in sign). RPBE met it. Trends between faces are barely tested. No measured case had a halogen, a precursor or a large ligand, or was on Mo or a silicide.", "That check is of clean faces. Among spectators only two values were checked, water's binding among O on Ru and CO's barrier to burning among O on Rh (with 0.44 of a layer, against the measured 0.5), and the mean absolute error was 0.18 eV (20% of the mean size) in rev-vdW-DF2, 0.33 (37%) in r²SCAN+rVV10, 0.18 (21%) in optB88-vdW and 0.27 (30%) in RPBE. These are too few for a pass.", "A lower arrangement may exist. A fragment that is no step's reactant has seldom had such a start.", "Of 161 random states and tops on covered faces, a search twice as long from another seed found one lower by over 0.1 eV for 29 (18%), by 1.12 eV at most, and only a higher one for 25. It found one for 1 of the 2 that had none.", "In 14 random cases with no spin in the narrower cells, VASP's r²SCAN+rVV10 gave the saddles' heights over their two ends within 0.008 eV of this program's on average (1.0% of their mean size), and 0.04 eV at worst."], "outcome": "The top is a saddle that was converged on DFT's forces, with a negative curvature along its mode. DFT relaxations from its two sides gave the structures before and after it. Those could stop at 0.05 eV/Å, so either may be a shelf and no true minimum.", "top_above_the_reactants_eV": {"covered": {"rev-vdW-DF2": 0.07, "r²SCAN+rVV10": -0.1, "optB88-vdW": 0.15, "RPBE": 0.56, "range": "0.66 eV, 300% of their mean size (0.25 eV without RPBE)"}, "clean": {"rev-vdW-DF2": 0.31, "r²SCAN+rVV10": 0.32, "optB88-vdW": 0.33, "RPBE": 0.39}}, "top_above_the_free_molecule_eV": {"covered": {"rev-vdW-DF2": -0.4, "r²SCAN+rVV10": -0.69, "optB88-vdW": -0.43, "RPBE": 1.08, "range": "1.77 eV, 272% of their mean size (0.29 eV without RPBE)", "signs": "differ, but only by RPBE's"}, "clean": {"rev-vdW-DF2": -0.53, "r²SCAN+rVV10": -0.7, "optB88-vdW": -0.54, "RPBE": 0.2}}, "top_above_the_products_eV": {"covered": {"rev-vdW-DF2": 1.18, "r²SCAN+rVV10": 1.35, "optB88-vdW": 1.1, "RPBE": 0.77, "range": "0.58 eV, 53% of their mean size (0.25 eV without RPBE)"}, "clean": {"rev-vdW-DF2": 1.39, "r²SCAN+rVV10": 1.55, "optB88-vdW": 1.39, "RPBE": 1.24}}, "reaction_energy_eV": {"covered": {"rev-vdW-DF2": -1.12, "r²SCAN+rVV10": -1.46, "optB88-vdW": -0.95, "RPBE": -0.21, "range": "1.25 eV, 134% of their mean size (0.51 eV without RPBE)", "signs": "agree"}, "clean": {"rev-vdW-DF2": -1.07, "r²SCAN+rVV10": -1.23, "optB88-vdW": -1.06, "RPBE": -0.86}}, "rise_of_the_top_from_the_clean_face_eV": {"rev-vdW-DF2": 0.13, "r²SCAN+rVV10": 0.01, "optB88-vdW": 0.11, "RPBE": 0.88, "range": "0.87 eV, 308% of their mean size (0.12 eV without RPBE)", "signs": "too near zero to tell"}, "rates": {"about": "By transition-state theory, at kT/h over the highest in free energy of the top and the two sides, with no tunnelling, diffusion or count of equivalent paths. Where two fragments meet, a constant is per site, and is to be multiplied by both coverages. The adsorbate's atoms vibrate harmonically on a rigid slab, with imaginary modes and those under 50 cm⁻¹ raised to that, which understates the entropy of what is loosely bound. They leave out the layer's own vibrations and the entropy of its arrangements.", "°C": [200, 300, 400], "forward": {"rev-vdW-DF2_zero_point_change_to_the_top_eV": -0.15, "rev-vdW-DF2_prefactor_over_the_top_at_300_°C_per_s": "7.8e+11", "log10_rate_constant_per_s": {"rev-vdW-DF2": [12.7, 12.6, 12.5], "r²SCAN+rVV10": [13.0, 13.1, 13.1], "optB88-vdW": [11.9, 11.9, 11.9], "RPBE": [7.5, 8.3, 8.9], "range": [5.5, 4.8, 4.2], "range_without_RPBE": [1.1, 1.2, 1.2]}}, "backward": {"rev-vdW-DF2_zero_point_change_to_the_top_eV": -0.07, "rev-vdW-DF2_prefactor_over_the_top_at_300_°C_per_s": "2.1e+13", "log10_rate_constant_per_s": {"rev-vdW-DF2": [1.4, 3.5, 5.0], "r²SCAN+rVV10": [-2.0, 1.0, 3.1], "optB88-vdW": [2.3, 4.3, 5.7], "RPBE": [5.8, 7.1, 8.1], "range": [7.8, 6.1, 5.0], "range_without_RPBE": [4.3, 3.3, 2.6]}}, "from_the_gas": {"about": "Of an ideal gas that is trapped at every collision, and then either leaves or takes this step, on 15 sites a nm². It assumes a free way to where the path begins, which may be a ready hole in the layer, so the real chance may be orders of magnitude lower.", "collisions_per_site_and_s_at_10_Pa": [12000.0, 11000.0, 10000.0], "log10_chance_per_collision_if_the_way_in_is_free": {"rev-vdW-DF2": [0.0, -0.2, -0.5], "r²SCAN+rVV10": [0.0, 0.0, 0.0], "optB88-vdW": [0.0, -0.1, -0.4], "RPBE": [-14.7, -12.8, -11.5], "range": [14.7, 12.8, 11.5], "range_without_RPBE": [0.0, 0.2, 0.5]}}}, "in_rev-vdW-DF2": {"apart": {"HCOOH*": "no bond to the slab", "H*": "H to 3 Ru", "HCOO*": "O to 1 Ru (×2)"}, "along_the_path": {"before": {"eV_against_the_top_on_the_structures_mesh": -0.02, "parting_O4–H5_Å": 1.08, "bonded": "O to 1 Ru"}, "top": {"eV_against_the_top_on_the_structures_mesh": 0.0, "parting_O4–H5_Å": 1.22, "bonded": "O to 1 Ru"}, "after": {"eV_against_the_top_on_the_structures_mesh": -0.96, "parting_O4–H5_Å": 2.18, "bonded": "O to 1 Ru (×2); H to 3 Ru"}}, "at_the_top": {"bonds_to_the_slab_Å": {"O1–Ru(s)": [2.15]}, "own_bonds_Å": {"O1–C2": 1.24, "C2–H3": 1.11, "C2–O4": 1.29, "O4–H5": 1.22}, "bader_charge_e": -0.36, "bader_charges_e": {"O1": -1.14, "C2": 1.57, "H3": 0.03, "O4": -1.1, "H5": 0.28}, "work_function_eV": {"the_layer_alone": 2.63, "with_it": 2.53}, "wavenumbers_cm-1": "912i 106 146 207 225 275 325 672 732 946 1034 1265 1350 1600 2863", "to_the_nearest_spectators_Å": ["O1–H(l) 2.33", "O4–H(l) 2.51", "C2–N(l) 2.98"], "structure_Å": "O1 0.00 0.00 2.12; C2 0.72 0.57 2.95; H3 0.43 0.50 4.02; O4 1.80 1.25 2.75; H5 2.08 1.18 1.56; Ru(s) 0.13 -0.01 -0.03; H(l) -0.11 -2.06 3.20; H(l) 3.49 3.07 3.11; N(l) -1.27 2.61 2.07"}}, "notes": ["HCOOH* is bound differently on the clean face (O to 1 Ru), so the two faces' values are of unlike states.", "Some of the clean face's values are from a cell of another width.", "Where a top lies below the reactants or the products, the barrier is only the rise to the higher of those.", "In RPBE the reactant lies above the free molecule at this structure, so barriers and rates from that state mean little there."], "doubts": ["The barrier to getting through the layer from the gas has no estimate here, and may be what limits this step."], "run_times": ["a search for a fragment's layers with the learned potential PET-MAD (220 atoms): 5,787 s on 16 vCPUs (AMD EPYC).", "anneals by molecular dynamics, and relaxations with a learned potential, and not DFT (175 atoms): 136 s on one shared H100.", "relaxations with a learned potential, and not DFT (175 atoms): 3 s on one shared H100.", "rev-vdW-DF2 relaxation of a slab in our DFT code, 4 runs (175 atoms): 212 to 501 s each on 16 vCPUs (AMD EPYC).", "rev-vdW-DF2 single point on a slab in our DFT code, with a search for lower electronic states, 3 runs (175 to 180 atoms): 58 to 2,001 s each on 16 vCPUs (AMD EPYC, Intel Xeon).", "a search for a fragment's poses with the learned potential PET-MAD (105 atoms): 618 s on 16 vCPUs (AMD EPYC).", "a search for a step's saddles with the learned potential PET-MAD, 2 runs (105 to 180 atoms): 1,629 to 1,707 s each on 16 vCPUs (AMD EPYC, Intel Xeon).", "a search for a fragment's poses among spectators with the learned potential PET-MAD (180 atoms): 1,009 s on 16 vCPUs (Intel Xeon).", "rev-vdW-DF2 search for a saddle and its ends in our DFT code, with the learned potential PET-MAD choosing the steps (180 atoms): 2,058 s on 16 vCPUs (AMD EPYC).", "r²SCAN+rVV10 single point on a slab in our DFT code, with a search for lower electronic states, 2 runs (175 to 180 atoms): 311 to 817 s each on 16 vCPUs (AMD EPYC, Intel Xeon).", "optB88-vdW single point on a slab in our DFT code, with a search for lower electronic states, 2 runs (175 to 180 atoms): 117 to 132 s each on 16 vCPUs (AMD EPYC).", "RPBE single point on a slab in our DFT code, with a search for lower electronic states, 2 runs (175 to 180 atoms): 86 to 125 s each on 16 vCPUs (AMD EPYC).", "rev-vdW-DF2 force constants of an adsorbate by finite differences in our DFT code (180 atoms): 1,269 s on 16 vCPUs (AMD EPYC)."]}